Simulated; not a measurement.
{"formula": "BaCaSn3", "space_group": "Cmce", "property": "surface energy and work function", "of": {"face": "(0 0 1)", "terminations": ["2 Ba, with BaSn at 1.49 Å beneath it as cut", "BaSn, with 2 Sn at 0.12 Å beneath it as cut"]}, "method": {"name": "r²SCAN on a slab", "program": "dft", "known_error": "In our r²SCAN tests, work functions were 0.2 eV too low on average and up to 0.7 (37 faces of 16 crystals), and five elements' mean surface energies within 21% of measurement; compounds' are untested."}, "notes": ["The surface stress is rough: in our test on one face of a metal, it went from 0.8 to 1.9 N/m with the mesh and the thickness.", "The cut breaks 20.9 Ba–Sn (3.56 to 3.86 Å), 1.3 Ba–Ca (4.19 Å) and 1.3 Sn–Sn (3.24 Å) bonds per nm², for the two new faces together.", "The slab's two sides differ, so its energy and stress are their means, and any pair of numbers is in the order of the terminations.", "The slab is bare and stoichiometric. A learned potential (PET-OMat) chose its cut and starting positions, from which r²SCAN relaxed it, with its middle held. A reconstruction may have been missed, and no other thickness was tried.", "The values leave out spin–orbit coupling."], "caution": "The crystal's structure or ground state is in some doubt; see the notes after the results.", "values": {"mean_surface_energy_J_per_m2": 0.61, "work_function_eV": [2.17, 3.66], "mean_tensile_surface_stress_averaged_over_directions_N_per_m": 0.4, "outer_atoms_move_out_from_slab_middle_A": [{"Ba": -0.33}, {"Ba": -0.06, "Sn": 0.13}]}, "structure": {"cell": {"a": 16.049, "b": 9.536, "c": 17.355}, "sites": [["Ba", "8d", 0.2181, 0, 0], ["Ba", "8f", 0, 0.1775, 0.4143], ["Ca", "16g", 0.1342, 0.0093, 0.2288], ["Sn", "8f", 0, 0.0675, 0.0857], ["Sn", "8f", 0, 0.2204, 0.7181], ["Sn", "16g", 0.1186, 0.1876, 0.5929], ["Sn", "16g", 0.2246, 0.236, 0.3353]], "relaxed_in": "r²SCAN", "starting_structure": "a measured one from the Crystallography Open Database", "slab": {"atoms": 40, "thickness_A": 17.4, "surface_cell": {"a": 9.33, "b": 9.33, "gamma": 118.6}}}, "ground_state": {"method": "r²SCAN", "program": "dft", "energy_above_hull_meV_per_atom": 12, "magnetic_order": "none"}, "notes_on_the_results": {"notes": ["Another cut of this face gives 0.55 J/m².", "The remaining notes are on the crystal's structure and ground state.", "The ground state's bands, in r²SCAN, touch or overlap only slightly, and that functional can close a real gap."]}, "run_times": {"this_property": ["The learned potential PET-OMat, first guess at the structure, which DFT may not use (40 atoms): 12 s on 4 vCPUs (AMD EPYC).", "The learned potential PET-OMat, screening and relaxations of candidate slabs, 4 runs: from 1.9 min (at most 112 atoms, 1 face) to 6.9 min (at most 112 atoms, 7 faces) on 16 vCPUs, summing to 16 min.", "r²SCAN relaxation in a fixed cell, 6 runs (cell with vacuum): from 56 s (40 atoms, 16 k-points, 5 steps) to 8.6 min (80 atoms, 12 k-points, 9 steps) on 16 vCPUs (AMD EPYC), summing to 25 min.", "r²SCAN single point, 9 runs: from 56 s (40 atoms, 144 k-points) to 5.7 min (80 atoms, 24 k-points, cell with vacuum) on 16 vCPUs (AMD EPYC), summing to 28 min.", "Together these used 18 vCPU-hours.", "These runs were for 6 cuts of its faces together."]}}